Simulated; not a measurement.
{"formula": "HgBr2", "space_group": "P-3m1", "property": "one free layer's structure and bands, and the energy to peel it off the crystal", "method": {"name": "r²SCAN+rVV10, with HSE06 for the gap that is marked so", "program": "dft", "known_error": "In our tests its exfoliation energies lay within the wide scatter of measurements for three crystals and 35% under the one measurement for a fourth, the gaps of 11 monolayers were on average a fifth narrower than tunnelling spectra give on a substrate (which itself narrows them), and the ionisation energies of three dichalcogenides were within 0.15 eV of the usual values on a substrate, so that with the narrow gaps their affinities came out 0.4 to 0.6 eV too large, while wide-gap BN's ionisation energy was 1.5 eV too small. Those tests were all without HSE06."}, "notes": ["The layer's other figures leave out spin–orbit coupling.", "The shortest contact between the crystal's layers is Br–Br.", "The layer was relaxed with about 14 Å of vacuum between its images, keeping its symmetry, and wasn't tested for distortions or unstable vibrations. Its cell is converged to about 0.3% by its stress, with any steps made between relaxations in fixed cells.", "The space group and the ground state are the bulk crystal's, as are the sizes of the errors in the later notes, though their warnings about the method hold for the layer too.", "The remaining notes are on the crystal's structure and ground state.", "The gap of a halide in r²SCAN+rVV10 is typically 25 to 35% too narrow, by our tests.", "With spin–orbit coupling a gap in r²SCAN+rVV10 is usually too narrow, so it needn't be nearer the real one than the gap without."], "caution": "Some of these results are doubtful; see the notes after them.", "structure": {"free_layer": {"layer_group_in_its_standard_setting": "p-3m1", "cell": {"a": 4.027, "b": 4.027, "gamma": 120.0}, "columns": ["element", "x", "y", "height_Å"], "atoms": [["Hg", 0.0, 0.0, 0.0], ["Br", 0.6667, 0.3333, -1.601], ["Br", 0.3333, 0.6667, 1.601]], "relaxed_in": "r²SCAN+rVV10"}, "bulk_crystal": {"cell": {"a": 4.036, "c": 6.243}, "sites": [["Hg", "1a", 0, 0, 0], ["Br", "2d", "1/3", "2/3", 0.2551]], "relaxed_in": "r²SCAN+rVV10", "starting_structure": "a calculated one from the Materials Project"}}, "values": {"exfoliation_energy_meV_per_Å2": 13.1, "exfoliation_energy_meV_per_atom": 61, "layer_band_gap_eV": 2.56, "layer_gap_is_direct": true, "layer_valence_top_at": "Γ", "layer_conduction_bottom_at": "Γ", "layer_band_gap_hse06_eV": 3.21, "layer_band_gap_with_spin_orbit_eV": 2.44, "layer_ionisation_energy_eV": 7.24, "layer_electron_affinity_eV": 4.68, "layer_magnetic_order": "none", "layer_thickness_between_outermost_nuclei_Å": 3.2, "layer_strain_when_freed_percent": -0.2, "layer_spacing_in_the_crystal_Å": 6.24, "shortest_contact_between_layers_Å": 3.84}, "ground_state": {"method": "r²SCAN+rVV10", "program": "dft", "energy_above_hull_meV_per_atom": 19, "magnetic_order": "none"}, "notes_on_the_results": {"notes": ["Where the edges lie is less sure than the gap, since other valleys may come close.", "In HSE06, by the DFT code, at the same positions and without spin–orbit coupling, the layer's gap is 3.21 eV, direct or nearly so. The crystal's gap in HSE06 is 2.63 eV.", "In the DFT code's r²SCAN+rVV10, the layer's gap is 2.44 eV with spin–orbit coupling and 2.56 eV without.", "The remaining notes are on the crystal's structure and ground state.", "The crystal's relaxation began in space group P3 with 9 atoms in the primitive cell, and ended within 0.03 Å of the higher symmetry of space group P-3m1.", "The crystal lies 19 meV per atom above another structure of this formula, a measured one (COD 1536375) in space group Cmc2_1."]}, "run_times": {"this_property": ["r²SCAN+rVV10 single point, 7 runs (3 atoms): from 5 s (36 k-points, cell with vacuum) to 9 s (180 k-points) on 4 vCPUs (AMD EPYC), summing to 45 s.", "r²SCAN+rVV10 relaxation in a fixed cell, 3 runs (3 atoms, 36 k-points, cell with vacuum): from 7 s (3 steps) to 9 s (4 steps) on 4 vCPUs (AMD EPYC), summing to 24 s.", "r²SCAN+rVV10 single point with band energies, 4 runs (3 atoms, 36 k-points, cell with vacuum): from 6 s (bands at 16 k-points) to 11 s (bands at 59 k-points) on 4 vCPUs (AMD EPYC), summing to 33 s.", "HSE06 single point with band energies (3 atoms, 36 k-points, bands at 3 k-points, cell with vacuum): 7 s on 16 vCPUs (Intel Xeon).", "HSE06 single point with band energies (3 atoms, 144 k-points, bands at 1 k-point): 11 s on 16 vCPUs (AMD EPYC).", "r²SCAN+rVV10+SOC single point with band energies (3 atoms, 36 k-points, bands at 8 k-points, cell with vacuum): 12 s on 4 vCPUs (AMD EPYC).", "r²SCAN+rVV10+SOC single point with band energies (3 atoms, 36 k-points, with a search for the band edges over many further k-points, cell with vacuum): 6 s on 16 vCPUs (AMD EPYC).", "Together these used 14 vCPU-minutes."]}}